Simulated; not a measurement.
{"formula": "Ba2Pd2Al", "space_group": "R-3m", "property": "electric field gradients and quadrupole couplings", "method": {"name": "r²SCAN+rVV10", "program": "our DFT code", "known_error": "These runs use our DFT code's usual PAW data, as the ground state did."}, "notes": ["The gradients are for atoms at rest. Vzz is the tensor's principal value of largest size. A coupling is the size of eQVzz/h, for the isotope's tabulated quadrupole moment Q (Stone, IAEA, INDC(NDS)-0833, 2021).", "The gradients are those of the magnetic state, whose order, uneven filling of the orbitals or slight distortion can give a site a gradient or an asymmetry that the structure's symmetry forbids. Where it makes a site's atoms differ, the largest is given. An NQR line leaves out the hyperfine field of that order, which would split it."], "caution": "Some of these results are doubtful; see the notes after them.", "values": {"sites": {"Ba": {"Vzz_1e21_V_per_m2": -4.47, "asymmetry": 0.0, "isotope": "137Ba", "quadrupole_coupling_size_MHz": 25.5, "highest_NQR_line_MHz": 12.7}, "Pd": {"Vzz_1e21_V_per_m2": 6.16, "asymmetry": 0.0, "isotope": "105Pd", "quadrupole_coupling_size_MHz": 98.4, "highest_NQR_line_MHz": 29.5}, "Al": {"Vzz_1e21_V_per_m2": 2.91, "asymmetry": 0.0, "Vzz_axis": "along c", "isotope": "27Al", "quadrupole_coupling_size_MHz": 10.3, "highest_NQR_line_MHz": 3.09}}}, "structure": {"cell": {"a": 4.378, "c": 28.792}, "sites": [["Ba", "6c", 0, 0, 0.4268], ["Pd", "6c", 0, 0, 0.3124], ["Al", "3a", 0, 0, 0]], "relaxed_in": "r²SCAN+rVV10", "starting_structure": "a calculated one from the Alexandria database"}, "ground_state": {"method": "r²SCAN+rVV10", "program": "our DFT code", "energy_above_hull_meV_per_atom": 11, "magnetic_order": "ferromagnetic", "kind_of_order_is_decided_in_this_method": false}, "notes_on_the_results": {"notes": ["By Löwdin's projections in our DFT code, Al's p orbital along the axis of Vzz holds 0.69 electrons, and the two across it 0.75 each on average. These counts move charge from anions to cations, so they compare only between sites with like neighbours, and to about 0.03 electron. In our tests an imbalance of under 0.2 electron followed the gradient poorly.", "The gradient at Pd is what is left of large parts that cancel. In our repeats of gradients over 0.3 × 10²¹ V/m² that passed our other checks, our DFT code's and VASP's sizes differed by over a quarter at 3 of 36 sites of Pd.", "At Ba and Pd, a coarser mesh of k-points may change the gradient by up to a quarter, or by 0.04 × 10²¹ V/m² where it is small.", "The remaining notes are on the crystal's structure and ground state.", "The crystal's strongest bonds, judged by their lengths, formed layers before its relaxation, and now form a three-dimensional network.", "The magnetic order is undecided, since no order with opposed spins was tried. DFT often gives a metal weak moments that the real one lacks, so this one's may not be real."]}, "run_times": {"this_property": ["Our DFT code, r²SCAN+rVV10 single point with electric field gradients (5 atoms, 2,700 k-points, spin-polarised): 3.2 min on 4 vCPUs (Intel Xeon).", "Our DFT code, r²SCAN+rVV10 single point with electric field gradients on a coarser k-mesh as a check (5 atoms, 1,350 k-points, spin-polarised): 61 s on 4 vCPUs (Intel Xeon).", "Our DFT code, r²SCAN+rVV10 single point, 2 runs (5 atoms, 722 k-points, spin-polarised): 24 to 35 s each on 16 vCPUs (AMD EPYC).", "Together these used 32 vCPU-minutes."]}}